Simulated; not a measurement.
{"property": "XPS core-level shifts at a defect", "host": "orthorhombic Si₂N₂O", "formula": "Si2N2O", "space_group": "Cmc2_1", "defect": "N on a site of O next to a vacancy of O", "symbol": "N_O–v_O(+1)", "charge": 1, "series": ["Core-level shifts of the host's atoms around native defects in orthorhombic Si₂N₂O"], "method": "Every value is calculated by DFT, and not measured, in the plane-wave PAW program VASP 6.6.1. The cell has 160 sites, on a lattice from r²SCAN in our DFT code, with one mean-value k-point, a cutoff of 410 eV and the PAW files N, O and Si_GW. The start is the lowest state of this charge in an earlier search of many sites, shapes and spins, in r²SCAN and HSE06. Its relaxation is in the meta-GGA r²SCAN, as a closed shell. That state's bonds, charges and core levels are used to choose at most three atoms, within 5.5 Å of the defect. On that structure, r²SCAN, the screened hybrid HSE06 and the GGA PBEsol give each one's binding energy as the difference of two total energies (ΔSCF), without and with a whole core hole. Its electron leaves the cell, the valence electrons relax, and the atoms and the other core electrons are held. The hole has no spin, and there is no spin–orbit coupling. Such an energy holds a constant of the PAW file, so only its shift is given, from a reference in the same supercell. Our own code aligns each cell with the perfect one by its far atoms' core levels, and takes out the potential of a charged defect's images, as Kumagai and Oba's point charges (Phys. Rev. B 89, 195205) in the crystal's calculated static permittivity. Bader charges are from critic2, with the smooth valence density summed in the whole density's basins, so they can differ from all-electron ones. The warm-ups start from neutral atoms' density, which in a charged cell draws a harmless warning from VASP's mixer (BRMIX).", "definitions": "A positive shift is to a higher binding energy. It's that between two peaks of one sample, with one Fermi level, in the limit of few defects. A defect that moves the Fermi level also moves all the peaks together, which isn't counted. A charged defect's own potential is counted, with no screening by free carriers or by a nearby defect of the other sign. The initial-state part is from the Kohn–Sham core level in the ground state, and the screening part is the rest, which is negative where the electrons screen the hole better than at the reference. The final state is the one that an SCF with a closed shell reached, and there are no satellites, widths or intensities. Few atoms lie beside a dilute defect, so a shift doesn't show that its peak could be seen. A small v is a vacancy.", "lab_check": "This method missed its lab check, whose mark was a mean miss of 25%. On 36 shifts of a host's atom with one or two known bonds changed, r²SCAN's mean miss was 0.63 eV, or 56% of the measured shifts' mean size (59% in HSE06 and 52% in PBEsol). Of the 34 that were measured at 0.3 eV or more, it gave 33 the right sign and 1 almost no shift, but it gave the smaller shift of Si–H in silicon the wrong sign. All are lines of O, C, Si, Ge or As, so no metal's line was checked, and none was measured at a lone defect in a bulk crystal. They are of the same bond at a surface, at an interface or in a film, where its strain, screening and charge differ. Our shift was too large in 13 of the 14 where our defect was charged (mostly O–H), and too small in 15 of the 22 where it was neutral. On 6 shifts between two forms of a guest, mostly in heavily doped or implanted samples, r²SCAN's mean miss was 2.55 eV (89%), with every sign right. Most of that miss is from two shifts in SiO₂ between forms of opposite charge, which it made about 2.5 times too large.", "known_error": "In our tests in r²SCAN, a cell about twice as large moved 35 shifts at 16 charged defects by a mean 0.02 eV (1.5% of their mean size) and at most 0.08, and 12 shifts at 6 neutral ones by a mean 0.04 eV (6%) and at most 0.15, at a deep defect in silicon. A cutoff of 600 eV with harder PAW files for the light elements moved 20 shifts by a mean 0.01 eV (0.7%). Like atoms' core levels in the perfect cells differ by up to 0.04 eV, and mostly by under 0.01, so a shift of under 0.1 eV means little. Searching 61 defects again, with three times the random moves, found a lower state at 7 of their 183 stable charges (4%).", "notes": ["In our tests on a few gas molecules, the frozen core of this PAW file for Si made Si 2p shifts about 10% larger than all-electron ΔSCF's in PySCF with bonds to F or Cl, and about 20% with bonds to O."], "lines": [{"line": "N 1s", "atom": "N1", "which": "part of the defect itself, on no site of N's own or sharing one", "neighbours_in_r²SCAN": "2 Si at 1.61 Å", "Bader_charge_in_r²SCAN_e": -2.22, "against": "the line of N in the perfect crystal", "shift_eV": {"r²SCAN": -2.11, "HSE06": -2.18, "PBEsol": -2.03}, "agreement_between_methods": "The three methods agree on the sign. They span 0.15 eV, or 7% of their mean size.", "parts_in_r²SCAN_eV": {"initial_state": -1.78, "screening": -0.33}, "alignment_and_images_included_in_r²SCAN_eV": 0.48, "reference_sites_in_r²SCAN": [{"neighbours": "3 Si at 1.72 to 1.73 Å", "Bader_charge_e": -2.31}]}, {"line": "Si 2p", "atom": "Si2", "which": "the Si whose bonds the defect changes most, or one of several such, which is on or near a site of its own, 1.6 Å from the nearest part of the defect", "neighbours_in_r²SCAN": "4 N at 1.61 to 1.79 Å", "Bader_charge_in_r²SCAN_e": 3.08, "against": "the line of Si in the perfect crystal", "shift_eV": {"r²SCAN": -0.6, "HSE06": -0.6, "PBEsol": -0.55}, "agreement_between_methods": "The three methods agree on the sign. They span 0.05 eV, or 9% of their mean size.", "parts_in_r²SCAN_eV": {"initial_state": -0.45, "screening": -0.15}, "alignment_and_images_included_in_r²SCAN_eV": 0.47, "reference_sites_in_r²SCAN": [{"neighbours": "1 O at 1.63 Å and 3 N at 1.72 to 1.73 Å", "Bader_charge_e": 3.13}]}, {"line": "N 1s", "atom": "N6", "which": "of the N at and around the defect, the one with the largest positive initial-state shift, which is on or near a site of its own, 2.7 Å from the nearest part of the defect", "neighbours_in_r²SCAN": "3 Si at 1.65 to 1.76 Å", "Bader_charge_in_r²SCAN_e": -2.29, "against": "the line of N in the perfect crystal", "shift_eV": {"r²SCAN": 1.42, "HSE06": 1.43, "PBEsol": 1.35}, "agreement_between_methods": "The three methods agree on the sign. They span 0.08 eV, or 6% of their mean size.", "parts_in_r²SCAN_eV": {"initial_state": 1.56, "screening": -0.14}, "alignment_and_images_included_in_r²SCAN_eV": 0.45, "reference_sites_in_r²SCAN": [{"neighbours": "3 Si at 1.72 to 1.73 Å", "Bader_charge_e": -2.31}]}], "structure_in_r²SCAN": {"shape": "One N lies on a 2-fold site of O, with 2 Si at 1.61 Å. A 2-fold site of O is empty, 3.44 Å from the N.", "largest_force_eV_per_Å": 0.03, "triplet_above_the_closed_shell_at_this_structure_and_k_point_eV": 3.13, "nearest_and_most_shifted_atoms": {"columns": "atom, x, y and z (Å from the defect's middle), Bader charge (e), and initial-state shift (eV; N 1s, O 1s and Si 2p) from its own site in the perfect crystal, or for one of the defect's own atoms from its reference", "rows": ["N1 -0.001 1.229 1.203 -2.22 -1.78", "Si2 -1.542 0.804 1.020 +3.08 -0.45", "Si3 1.541 0.805 1.020 +3.09 -0.45", "Si4 2.145 -0.787 -1.484 +2.95 +1.17", "Si5 -2.146 -0.788 -1.484 +2.94 +1.17", "N6 -2.517 -2.174 -0.672 -2.29 +1.56", "N7 2.520 -2.172 -0.671 -2.29 +1.56", "N8 -2.621 1.986 1.720 -2.31 +0.09", "N9 2.621 1.987 1.716 -2.31 +0.09", "N10 2.040 0.639 -0.687 -2.29 +1.12", "N11 -2.042 0.639 -0.687 -2.29 +1.12", "N12 2.016 -0.752 -3.135 -2.28 +1.46", "N13 -2.016 -0.753 -3.135 -2.28 +1.46", "N14 1.966 -0.746 1.732 -2.31 +0.26", "N15 -1.967 -0.747 1.732 -2.31 +0.26", "O16 -0.002 0.998 -3.602 -1.64 +0.78"]}, "primitive_cell_Å": ["0.0000 0.0000 4.8559", "4.4423 2.7505 0.0000", "-4.4423 2.7505 0.0000"], "supercell_matrix": [[-2, 2, 1], [-2, -2, -1], [0, -2, 1]], "nearest_image_Å": 13.5}, "run_times": ["r²SCAN relaxation in VASP, with core levels and a triplet's single point (159 atoms): 1,443 s on 16 vCPUs (AMD EPYC).", "r²SCAN relaxation of the perfect cell in VASP, with core levels (160 atoms): 292 s on 16 vCPUs (AMD EPYC).", "r²SCAN single point in VASP, and its Bader charges in critic2, 2 runs (159 to 160 atoms): 230 to 393 s each on 16 vCPUs (AMD EPYC).", "r²SCAN single points without a core hole and with each, in VASP, from a semilocal warm-up, 3 runs (159 to 160 atoms): 541 to 1,340 s each on 16 vCPUs (AMD EPYC, Intel Xeon).", "HSE06 single point without a core hole, in VASP, from a semilocal warm-up, 2 runs (159 to 160 atoms): 673 to 838 s each on 16 vCPUs (AMD EPYC).", "HSE06 single point with a core hole, in VASP, from a semilocal warm-up, 5 runs (159 to 160 atoms): 723 to 1,032 s each on 16 vCPUs (AMD EPYC, Intel Xeon).", "PBEsol single points without a core hole and with each, in VASP, from a semilocal warm-up, 3 runs (159 to 160 atoms): 149 to 407 s each on 16 vCPUs (AMD EPYC).", "PBEsol single point without a core hole, in VASP, from a semilocal warm-up (160 atoms): 70 s on 16 vCPUs (AMD EPYC)."]}